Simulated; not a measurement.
{"formula": "PdInGa5", "space_group": "P4/mmm", "property": "orbital make-up of the electronic states", "method": {"name": "r²SCAN, with Löwdin's projections of the states", "program": "our DFT code", "known_error": "In our tests on 61 crystals, our DFT code and VASP agreed within 0.05 eV on a centre and 1 point on a share nine times in ten, but another choice of orbitals often changes a share by 10 to 60% of itself, and typically moves a centre by 0.1 eV, or by 0.3 for an early metal's d and 0.7 for a metal's p."}, "notes": ["Our DFT code projects the states on free atoms' orbitals, made orthogonal by Löwdin's method, and our own script averages over energy, so counts and shares are approximate.", "A shell's centre is the mean energy of the middle 80% of its filled states, over all its element's atoms, and its marks are the means around their 10% and 90% points. Its count includes its share of the bonds, so a formally empty shell has one too.", "Energies are from the Fermi level, and states are counted down to −12 eV, or −17 for In 5s, In 5p, Ga 4s and Ga 4p. A shell may have gaps between its marks, so its centre is a mean and needn't be a level. Weight in a distant band can pull a mark far out, and the centre too.", "Densities of states are of both spins, and are converged to about 5%, except beside narrow peaks and in dips. Those at the Fermi level are averaged over about 0.1 eV, so beside a steep edge they take in its tail.", "The rest of the states lies in shells that aren't named, such as most elements' outer s, or in no orbital, as between the atoms. Most metals' empty p shells aren't projected on, so their neighbours' counts and shares take in part of that weight.", "These states are calculated without spin–orbit coupling, which would split In 5p."], "values": {"filled_shells": {"Pd 4d": {"electrons_per_atom": 9.2, "centre_eV": -3.95, "lower_mark_eV": -5.7, "upper_mark_eV": -2.2}, "In 5s": {"electrons_per_atom": 1.2, "centre_eV": -4.6, "lower_mark_eV": -9.6, "upper_mark_eV": -0.9}, "In 5p": {"electrons_per_atom": 1.6, "centre_eV": -4.81, "lower_mark_eV": -9.3, "upper_mark_eV": -0.7}, "Ga 4s": {"electrons_per_atom": 1.2, "centre_eV": -5.59, "lower_mark_eV": -9.4, "upper_mark_eV": -1.0}, "Ga 4p": {"electrons_per_atom": 1.8, "centre_eV": -3.9, "lower_mark_eV": -8.5, "upper_mark_eV": -0.6}}, "states_at_the_fermi_level_per_eV_per_atom": 0.41, "mean_states_per_eV_per_atom_in_ranges_from_the_fermi_level": {"−1.5 to 0 eV": 0.39, "−0.3 to 0 eV": 0.39, "0 to 0.3 eV": 0.41, "0 to 1.5 eV": 0.39}, "shares_at_the_fermi_level_percent": {"Ga 4p": 58, "Ga 4s": 19, "In 5p": 9, "Pd 4d": 8, "In 5s": 4, "the rest": 3}, "states_at_the_fermi_level_per_eV_per_atom_of_its_element": {"Pd 4d": 0.23, "In 5s": 0.1, "In 5p": 0.26, "Ga 4s": 0.11, "Ga 4p": 0.33}}, "structure": {"cell": {"a": 4.122, "c": 7.855}, "sites": [["Pd", "1a", 0, 0, 0], ["In", "1b", 0, 0, 0.5], ["Ga", "1d", 0.5, 0.5, 0.5], ["Ga", "4i", 0, 0.5, 0.1996]], "relaxed_in": "r²SCAN", "starting_structure": "a calculated one from the Alexandria database"}, "ground_state": {"method": "r²SCAN", "program": "our DFT code", "energy_above_hull_meV_per_atom": 156, "magnetic_order": "none"}, "notes_on_the_results": {"notes": ["Within 1.5 eV of the Fermi level the density of states, per eV and atom and averaged over about 0.1 eV, is highest (0.43) at −0.70 eV. Within 1.5 eV of the Fermi level it is lowest (0.34) at the lower end of that range."]}, "run_times": {"this_property": ["Our DFT code, r²SCAN single point with density of states (7 atoms, 405 k-points, 2,304-point k-mesh for the density of states): 59 s on 4 vCPUs (Intel Xeon)."]}}